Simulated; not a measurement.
{"formula": "La3AgMn4O12", "space_group": "P2", "property": "Bader charges", "method": {"name": "r²SCAN+U (U = 1.7 eV on Mn), with Bader's analysis of the density", "program": "our DFT code", "known_error": "In our tests on over 100 crystals, our DFT code's and VASP's mean charges of an element differed by 0.01 e in the median, and by about 0.3 e at most, in perchlorates, where our DFT code's match a calculation with all the electrons."}, "notes": ["Sites are numbered by element in the order of the structure's list, and are given only where an element's atoms differ by 0.05 e or more.", "A Bader charge is not an oxidation state: in a salt it's usually smaller, and in an alloy it also counts how the atoms share the space.", "Our own script averages the atoms' charges, and gives any maximum of the density on a bond between two like atoms of a non-metal or metalloid to those atoms.", "Electrons between the atoms, as in an electride, count as an atom's unless the density has a maximum there.", "The remaining notes are on the crystal's structure and ground state.", "r²SCAN+U can choose the wrong magnetic order, or give one to a crystal that really has none."], "caution": "The crystal's structure or ground state is in some doubt; see the notes after the results.", "structure": {"cell": {"a": 5.432, "b": 5.468, "c": 7.716, "beta": 90.37}, "sites": [["Ag", "1a", 0, -0.0029, 0], ["La", "1b", 0, 0.0034, 0.5], ["La", "1c", 0.5, 0.504, 0], ["La", "1d", 0.5, 0.5066, 0.5], ["Mn", "2e", 0.001, 0.5009, 0.2455], ["Mn", "2e", 0.4994, 0.0033, 0.7545], ["O", "1a", 0, 0.4478, 0], ["O", "1b", 0, 0.5503, 0.5], ["O", "1c", 0.5, 0.0542, 0], ["O", "1d", 0.5, 0.9592, 0.5], ["O", "2e", 0.2358, 0.7641, 0.7667], ["O", "2e", 0.2397, 0.2411, 0.2862], ["O", "2e", 0.2699, 0.2734, 0.7197], ["O", "2e", 0.279, 0.7231, 0.2352]], "relaxed_in": "r²SCAN+U (U = 1.7 eV on Mn)", "starting_structure": "a calculated one from the Alexandria database"}, "values": {"mean_charges_e": {"Ag": 0.69, "La": 2.17, "Mn": 1.91, "O": -1.24}, "charges_of_unlike_sites_e": {"O1": -1.2, "O2": -1.26, "O3": -1.21, "O4": -1.26, "O5": -1.23, "O6": -1.24, "O7": -1.24, "O8": -1.24}, "mean_basin_volumes_Å3": {"Ag": 16.7, "La": 16.9, "Mn": 6.9, "O": 11.2}}, "ground_state": {"method": "r²SCAN+U", "program": "our DFT code", "energy_above_hull_meV_per_atom": 33, "magnetic_order": "ferromagnetic"}, "notes_on_the_results": {"notes": ["The remaining notes are on the crystal's structure and ground state.", "The crystal comes out as a metal with its U, which suits insulators: a U favours moments, and an order of charges or orbitals that would open a gap can be missed."]}, "run_times": {"this_property": ["Our DFT code, r²SCAN+U single point with Bader charges (20 atoms, 392 k-points, spin-polarised): 2.2 min on 16 vCPUs (AMD EPYC)."]}}